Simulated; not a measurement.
{"formula": "CuIn3Se5", "space_group": "P1", "property": "electric field gradients and quadrupole couplings", "method": {"name": "r²SCAN+rVV10", "program": "dft", "known_error": "In our tests on 74 crystals, 83 quadrupole couplings of various elements lay typically 10% from the measured ones, and within 25% four times in five, though small ones can be far off."}, "notes": ["The gradients are for atoms at rest. Vzz is the tensor's principal value of largest size. A coupling is the size of eQVzz/h, for the isotope's tabulated quadrupole moment Q (Stone, IAEA, INDC(NDS)-0833, 2021). A site's number counts its element's sites in the structure's order.", "Spin–orbit coupling is left out, which can move the gradients at and beside In. In our tests it moved some heavy elements' by next to nothing, and Bi's in Bi₂Se₃ by over half.", "The remaining notes are on the crystal's structure and ground state.", "r²SCAN+rVV10 puts Cu's and Ag's filled d levels too high, so such a compound's gap is typically 0.6 to 1.1 eV too narrow, and can close."], "caution": "Some of these results are doubtful; see the notes after them.", "structure": {"cell": {"a": 5.736, "b": 7.06, "c": 7.08, "alpha": 80.2, "beta": 66.19, "gamma": 66.24}, "sites": [["Cu", "1a", 0, 0, 0], ["In", "1a", 0.4312, 0.3665, 0.8015], ["In", "1a", 0.6547, 0.5809, 0.1975], ["In", "1a", 0.8395, 0.8003, 0.5813], ["Se", "1a", 0.0921, 0.2536, 0.1195], ["Se", "1a", 0.2747, 0.4571, 0.484], ["Se", "1a", 0.4509, 0.7052, 0.9007], ["Se", "1a", 0.6509, 0.9188, 0.2889], ["Se", "1a", 0.9229, 0.0933, 0.683]], "relaxed_in": "r²SCAN+rVV10", "starting_structure": "a calculated one from the Materials Project"}, "values": {"sites": {"Cu": {"Vzz_1e21_V_per_m2": 2.96, "asymmetry": 0.33, "Vzz_axis": "towards a neighbouring Se", "isotope": "63Cu", "quadrupole_coupling_size_MHz": 15.7, "highest_NQR_line_MHz": 8.01}, "In1": {"Vzz_1e21_V_per_m2": -6.98, "asymmetry": 0.91, "isotope": "115In", "quadrupole_coupling_size_MHz": 130, "highest_NQR_line_MHz": 20.2}, "In2": {"Vzz_1e21_V_per_m2": -8.25, "asymmetry": 0.8, "isotope": "115In", "quadrupole_coupling_size_MHz": 154, "highest_NQR_line_MHz": 24.3}, "In3": {"Vzz_1e21_V_per_m2": 7.18, "asymmetry": 0.81, "isotope": "115In", "quadrupole_coupling_size_MHz": 134, "highest_NQR_line_MHz": 21.1}, "Se1": {"Vzz_1e21_V_per_m2": -23.6, "asymmetry": 0.31}, "Se2": {"Vzz_1e21_V_per_m2": -13.7, "asymmetry": 0.14}, "Se3": {"Vzz_1e21_V_per_m2": -8.23, "asymmetry": 0.19}, "Se4": {"Vzz_1e21_V_per_m2": -22.3, "asymmetry": 0.37}, "Se5": {"Vzz_1e21_V_per_m2": -22.8, "asymmetry": 0.36}}}, "ground_state": {"method": "r²SCAN+rVV10", "program": "dft", "energy_above_hull_meV_per_atom": 4, "magnetic_order": "none"}, "notes_on_the_results": {"notes": ["By Löwdin's projections, Cu's d orbitals hold 9.81 electrons, and dxy + dx²−y² − (dxz + dyz)/2 − dz² is −0.01, with z along the axis of Vzz. These counts move charge from anions to cations, so they compare only between sites with like neighbours, and to about 0.03 electron. A positive imbalance makes Vzz more positive, but uneven p orbitals, which aren't counted, often outweigh it.", "Where the asymmetry is near 1, Vzz's sign and axis say little."]}, "run_times": {"this_property": ["r²SCAN+rVV10 single point with electric field gradients (9 atoms, 210 k-points): 18 s on 16 vCPUs (AMD EPYC).", "r²SCAN+rVV10 single point (9 atoms, 210 k-points): 29 s on 16 vCPUs (AMD EPYC).", "Together these used 13 vCPU-minutes."]}}